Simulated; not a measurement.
{"formula": "BaAg2O2", "space_group": "I4_1/amd", "property": "band gap", "method": {"name": "HSE06, without phonons or spin–orbit coupling, but for the values that name the coupling", "program": "dft", "known_error": "In our tests on 80 compounds of Cu or Ag, HSE06 missed the measured gap by 0.35 eV on average, and was usually too narrow."}, "structure": {"origin_choice": 2, "cell": {"a": 5.856, "c": 10.812}, "sites": [["Ag", "8c", 0, 0, 1], ["Ba", "4b", 0, 0.25, 0.375], ["O", "8e", 0, 0.25, 0.1363]], "relaxed_in": "r²SCAN", "starting_structure": "a calculated one from the Open Quantum Materials Database"}, "values": {"band_gap_eV": 3.06, "gap_type": "direct", "valence_top_at": "Γ", "conduction_bottom_at": "Γ", "least_direct_gap_eV": 3.06, "band_gap_with_spin_orbit_eV": 2.98}, "ground_state": {"method": "r²SCAN", "program": "dft", "energy_above_hull_meV_per_atom": 17, "band_gap_eV": 2.17, "magnetic_order": "none"}, "notes_on_the_results": {"notes": ["The gap with spin–orbit coupling is HSE06's, less the 0.08 eV that the coupling takes from the gap in r²SCAN on this structure.", "The remaining notes are on the crystal's structure and ground state.", "The crystal's relaxation began in space group C2/c with 10 atoms in the primitive cell, and ended within 0.03 Å of the higher symmetry of space group I4_1/amd."]}, "run_times": {"this_property": ["HSE06 single point with band energies (10 atoms, 60 k-points, bands at 4 k-points): 15 s on 16 vCPUs (AMD EPYC).", "r²SCAN+SOC single point with band energies (10 atoms, 60 k-points, with a search for the band edges over many further k-points): 12 s on 16 vCPUs (AMD EPYC).", "Together these used 7.2 vCPU-minutes.", "Of these, the runs added for a study of the band edges with spin–orbit coupling (methods run: r²SCAN+SOC) used 3.2 vCPU-minutes.", "A calculation may also rest on runs that weren't added for it."]}}